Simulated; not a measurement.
{"formula": "La2SnSb", "space_group": "Cmcm", "property": "relaxed structure and formation energy", "method": {"name": "r²SCAN+rVV10", "program": "dft"}, "notes": ["A learned potential took the relaxation's first steps, and DFT finished it. No distortion of lower symmetry was looked for, except any that an order of spins or orbitals brings, so the crystal may be unstable against one.", "The values with spin–orbit coupling rest on a further run, with no atom moved. All the others leave it out.", "The hull is built from a list of measured and predicted phases of these elements, in the same method. Most of those were relaxed by a learned potential and then loosely by DFT, which in a few left the potential's cell as it was.", "The states at the Fermi level are averaged over about 0.1 eV.", "A label such as La1 counts that element's sites, in the structure's order.", "The formation energy is relative to double hcp La, grey Sn and rhombohedral Sb.", "Our list of phases has no other structure of this formula, so none was compared."], "values": {"formation_energy_eV_per_atom": -1.218, "energy_above_hull_meV_per_atom": 14, "cohesive_energy_eV_per_atom": 4.9, "band_gap_eV": 0.0, "states_at_fermi_level_per_eV_per_atom": 0.5, "unenhanced_sommerfeld_coefficient_mJ_per_K2_per_mol_of_atoms": 1.17, "density_g_per_cm3": 6.42, "volume_Å3_per_atom": 33.52, "magnetic_order": "none", "formation_energy_with_spin_orbit_eV_per_atom": -1.222, "band_gap_with_spin_orbit_eV": 0.0, "states_at_fermi_level_with_spin_orbit_per_eV_per_atom": 0.5, "dimensions_of_bonding": 3, "is_polar": false, "nearest_neighbours_Å": {"Sn–Sn": 3.11, "La–Sb": 3.13}, "neighbours": {"La1": "1 Sb at 3.13 Å, 6 Sn (4 at 3.31 and 2 at 3.57 Å) and 2 La at 3.92 Å", "La2": "5 Sb (1 at 3.21 and 4 at 3.27 Å) and 1 Sn at 3.58 Å", "Sn": "2 Sn at 3.11 Å and 7 La (4 at 3.31, 2 at 3.57 and 1 at 3.58 Å)", "Sb": "6 La (1 at 3.13, 1 at 3.21 and 4 at 3.27 Å) [octahedron]"}, "lowest_mixture_of_other_formulas": [{"formula": "LaSb", "space_group": "Fm-3m", "share_of_atoms": 0.5, "formation_energy_eV_per_atom": -1.52, "structure_is_from": "the Materials Project"}, {"formula": "LaSn", "space_group": "Cmcm", "share_of_atoms": 0.5, "formation_energy_eV_per_atom": -0.943, "structure_is_from": "the Materials Project"}], "energy_above_that_mixture_meV_per_atom": 14}, "structure": {"cell": {"a": 4.729, "b": 25.18, "c": 4.504}, "sites": [["La", "4c", 0, 0.0637, 0.25], ["La", "4c", 0, 0.3156, 0.25], ["Sn", "4c", 0, 0.4575, 0.25], ["Sb", "4c", 0, 0.1882, 0.25]], "relaxed_in": "r²SCAN+rVV10", "before_relaxation": {"source": "a calculated one from the Alexandria database", "space_group": "Cmcm", "cell": {"a": 4.745, "b": 25.253, "c": 4.516}, "sites": [["La", "4c", 0, 0.0637, 0.25], ["La", "4c", 0, 0.3154, 0.25], ["Sn", "4c", 0, 0.4575, 0.25], ["Sb", "4c", 0, 0.1882, 0.25]]}}, "notes_on_the_results": {"notes": ["The relaxed crystal is itself among the listed phases, one from Alexandria.", "No lower state came from starting with parallel or opposed spins."], "on_the_method": {"known_error": "On compounds with a large volume per atom in our tests, it missed measured formation enthalpies by 0.06 eV per atom and volumes by 1.7% on average. Its competing phases and elements may have used any of our builds. Put on one zero, their energies agreed within 0.13 meV per atom in nine of ten, but about one magnetic run in fifty ended in another state."}}, "run_times": {"relaxation_and_ground_state": ["The learned potential PET-MAD, first guess at the structure, which DFT may not use (8 atoms): 11 s on 4 vCPUs (AMD EPYC).", "r²SCAN+rVV10 single point, 11 runs: from 9 s (8 atoms, 160 k-points, light settings) to 39 s (16 atoms, 60 k-points, spin-polarised, light settings) on 4 vCPUs, summing to 3.7 min.", "r²SCAN+rVV10 single point (16 atoms, 80 k-points, spin-polarised, light settings): 14 s on 16 vCPUs (AMD EPYC).", "r²SCAN+rVV10 relaxation (8 atoms, 128 k-points, 7 steps): 29 s on 4 vCPUs (AMD EPYC 9R45).", "r²SCAN+rVV10 single point with band energies (8 atoms, 243 k-points, bands at 152 k-points): 42 s on 4 vCPUs (Intel Xeon Platinum 8175M).", "r²SCAN+rVV10 single point with density of states (8 atoms, 72 k-points, 576-point k-mesh for the density of states): 16 s on 4 vCPUs (Intel Xeon 6975P-C).", "r²SCAN+rVV10+SOC single point with density of states (8 atoms, 72 k-points, 576-point k-mesh for the density of states): 3.7 min on 4 vCPUs (Intel Xeon Platinum 8223CL).", "Together these used 40 vCPU-minutes."]}}